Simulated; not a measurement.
{"series": "CH3C(CH3)CHC(CH3)CH3*, on the clean faces of conductors", "what_changes": "the face", "about": "These values are gathered from the members' own records, and the series may have further members that aren't given here. A pair of members is compared in the methods that have both. The methods disagree on it if two put it in opposite orders, each by more than any stated margin, and it's otherwise too close to tell if one is within that margin. Signs are counted likewise. A percentage is null where the mean size is within the margin. Agreement between methods doesn't show that they're right.", "quantities": [{"quantity": "the energy of 7 CH4(g) → CH3C(CH3)CHC(CH3)CH3* + 7.5 H2(g), in eV", "methods_and_checks": ["Plane-wave PAW DFT. rev-vdW-DF2 made the structures and vibrations, from starts that learned potentials proposed, and r²SCAN+rVV10, optB88-vdW and RPBE are single points on those structures. optB88-vdW is close kin to rev-vdW-DF2, so their agreement shows little, and RPBE has no dispersion, so it binds large fragments too weakly. A star marks what is adsorbed. Each fragment is alone in its cell on a clean face, where a film that grows is crowded and rough. Energies are electronic, with no zero-point energy unless they say so. Against 9 binding energies of H, O and small molecules on Ru, Rh and Ir, derived from measurements, the mean absolute error was 0.33 eV (29% of the mean size) in rev-vdW-DF2, 0.49 (43%) in r²SCAN+rVV10, 0.33 (29%) in optB88-vdW and 0.29 (25%) in RPBE. In rev-vdW-DF2, all of them were too strong. RPBE's error is mostly that of NH₃ and two alkanes, which it binds too weakly or not at all. In rev-vdW-DF2, 7 differences between them of over 0.2 eV (0.61 on average) were 25% off, and 100% had the right sign. So rev-vdW-DF2 missed our pass mark (0.2 eV and 25%, with differences under 50% off and 85% right in sign). Trends between faces are barely tested. No measured case had a halogen, a precursor or a large ligand, or was on Mo or a compound."], "members": [{"member": "Ru(0001)", "note": "In DFT 1 of its 2 starts didn't stay whole, and the lowest of those became Hdmpd* + H*, so this minimum may be a high and short-lived one, whose energy is no guide to how strongly the face binds it.", "rev-vdW-DF2": 3.79, "r²SCAN+rVV10": 4.1, "optB88-vdW": 3.84, "RPBE": 6.76}, {"member": "Ru(10-11)", "rev-vdW-DF2": 3.72, "r²SCAN+rVV10": 3.99, "optB88-vdW": 3.82, "RPBE": 6.83}, {"member": "Ru(10-15)", "rev-vdW-DF2": 3.19, "r²SCAN+rVV10": 3.54, "optB88-vdW": 3.14, "RPBE": 5.69}], "agreement": {"margin": 0.05, "all methods but RPBE": {"on_each_member's_sign": {"agree": 3, "disagree": 0}, "on_each_pair's_order": {"agree": 2, "disagree": 0, "too_close_to_tell": 1}}, "all methods": {"on_each_member's_sign": {"agree": 3, "disagree": 0}, "on_each_pair's_order": {"agree": 2, "disagree": 1}}, "r²SCAN+rVV10 against rev-vdW-DF2": {"on_each_member's_sign": {"agree": 3, "disagree": 0}, "on_each_pair's_order": {"agree": 3, "disagree": 0}, "mean_difference": 0.31, "mean_absolute_difference_as_percent_of_the_mean_size": 8.7, "mean_absolute_difference_in_changes_between_members_as_percent_of_their_mean_size": 13.3}, "optB88-vdW against rev-vdW-DF2": {"on_each_member's_sign": {"agree": 3, "disagree": 0}, "on_each_pair's_order": {"agree": 2, "disagree": 0, "too_close_to_tell": 1}, "mean_difference": 0.0333, "mean_absolute_difference_as_percent_of_the_mean_size": 1.9, "mean_absolute_difference_in_changes_between_members_as_percent_of_their_mean_size": 25.0}, "RPBE against rev-vdW-DF2": {"on_each_member's_sign": {"agree": 3, "disagree": 0}, "on_each_pair's_order": {"agree": 2, "disagree": 1}, "mean_difference": 2.86, "mean_absolute_difference_as_percent_of_the_mean_size": 80.2, "mean_absolute_difference_in_changes_between_members_as_percent_of_their_mean_size": 101.7}}}]}